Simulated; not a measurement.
{"material": "amorphous SiO₂/largely crystalline HfO₂ with an oxide layer of 75% Al and 25% Hg", "family": "dipole layers between amorphous silica and largely crystalline hafnia", "design": {"dopant": "Al", "codopant": "Hg", "share": 25}, "added_cations_1e14_per_cm2": {"Al": 5.44, "Hg": 1.81}, "method": "Learned potentials made this structure. NEP89 quenched the two films, and PET-MAD relaxed them, and then, with every mass set to 25 u, melted the middle of the stack at 5000 K, held it at 3200 K for 4.5 ps, cooled it to 1400 K in 9 ps and then to 100 K, and relaxed it. r²SCAN at 500 eV (PAW, Γ point, dipole correction) then relaxed it for up to 12 steps, towards 0.12 eV/Å. Atoms tagged 0 stayed where the potentials put them, and those tagged 2 moved as one body. The undoped stacks' and crystalline oxides' values were calculated beforehand in the DFT code, with the same PAW files. A threshold shift is the vacuum step of a blank, which is the same stack with a layer of HfO₂, less this stack's.", "check_against_measurements": "This method missed its check: for six elements, differences between mean shifts were 0.32 V off, where 0.25 was allowed and predicting no change gives 0.44. That supports a large change's direction, and not its size. The other quantities are unchecked. Measured with Al alone, in other stacks: +40 mV for each 10¹⁴/cm² (Suarez-Segovia et al., IEEE Electron Device Letters), and +0.12 V for 0.56 nm of its oxide (Zheng et al., IEEE Transactions on Electron Devices, 2022). No measured shift was compared for Hg.", "limits": "There is no silicon channel, gate metal or fixed charge, and the layer was put at the interface by hand. The potentials have no explicit long-range electrostatics. PET-MAD's energies favour large dipoles more than r²SCAN's do, so it probably exaggerates differences between layers. The slab's free faces can set its gap. The melt's height is fixed by an assumed volume for each oxide, which the added thickness mostly repeats.", "note": "This is one small glass. Its step scatters from glass to glass by 0.6 to 1.2 V, depending on the layer, so only the mean of many is a prediction. A state's shares are as the DFT code divides it among the atoms, and another division would give other shares.", "zero_of_the_shifts": "The blank only adds HfO₂ to HfO₂, which should shift nothing, yet its vacuum step lies 0.26 ± 0.05 V from that of the stack with no layer, for an unknown cause. So the zero of these shifts is unsure by about that much, and those from the blank were mostly more negative than the measured ones.", "threshold_shift_of_all_cells_V": {"mean": -0.363, "standard_error": 0.088, "cells": 101, "mean_from_the_stack_with_no_layer": -0.082}, "r2SCAN": {"vacuum_step_hafnia_less_silica_eV": -0.969, "slab_gap_eV": 3.125, "highest_filled_state_shares": {"O": 0.95, "Si": 0.0, "Hf": 0.05, "Al": 0.0, "Hg": 0.0}, "lowest_empty_state_shares": {"O": 0.49, "Si": 0.01, "Hf": 0.09, "Al": 0.02, "Hg": 0.39}, "threshold_shift_V": -0.524, "largest_force_left_eV_per_angstrom": 0.062, "dopants": {"Al": {"effective_coordination_number": 3.89, "oxygen_bond_angstrom": 1.768, "share_of_its_oxygens_on_Si": 0.37, "share_of_its_oxygens_on_Hf": 0.58}, "Hg": {"effective_coordination_number": 2.09, "oxygen_bond_angstrom": 2.019, "share_of_its_oxygens_on_Si": 0.25, "share_of_its_oxygens_on_Hf": 0.5}}, "Si_O_Si_bridges": 42, "oxygens_on_one_Si": 12, "O_O_bonds": 0}, "HSE06_on_that_structure": {"vacuum_step_hafnia_less_silica_eV": -1.108, "slab_gap_eV": 4.36}, "structure_from_the_learned_potentials": {"cell_angstrom": [10.5, 10.5, 29.0], "elements": "O Si Si O O Si Si O O Si O O Si O O O O O Si O O O O O O O O O Si O O Si O O O Si Si O O O Si O O O Si O O Si O O Si Si Si O Si O O O O Si O O Si Si Si O Si Si O O O O Hf Hf O Hf Hf O O O Hf Hf O O O O O O O O O O Hf O O O Hf Hf Hf O O O O O O Hf O Hf O O O O O O O O O Hf Hf Hf O O O Hf O O O Hf O O Hf Hf Hf O O Hf O O Hf O O Hf O Hf Al Al O O O O O O Al Al O Al Al Hg Hg O O O O", "tags": "1000101111101001001100001010101011101111000010000101110001101010001001101211121122121222121222211212211122211212112222212111111212112122221111221111111111111111111", "positions_angstrom": [[0.037, 0.306, 9.937], [2.773, 7.508, 6.276], [5.548, 6.995, 7.08], [3.584, 1.217, 8.021], [2.506, 1.136, 10.409], [3.217, 6.475, 8.786], [10.474, 4.518, 10.584], [2.071, 3.876, 17.302], [6.387, 8.269, 10.903], [6.048, 9.805, 10.588], [8.259, 2.279, 9.755], [2.497, 7.604, 7.875], [3.546, 3.99, 16.683], [8.548, 8.969, 6.118], [0.393, 4.509, 6.854], [9.908, 8.245, 12.258], [6.854, 7.806, 7.592], [10.115, 5.268, 9.217], [3.896, 0.929, 9.565], [4.596, 9.979, 9.785], [9.142, 8.653, 8.688], [6.147, 5.694, 6.318], [2.276, 0.732, 5.888], [8.913, 0.657, 7.655], [0.767, 3.131, 10.17], [10.33, 0.14, 5.51], [1.959, 2.508, 13.988], [8.212, 4.478, 7.562], [0.927, 1.527, 10.592], [4.796, 1.503, 5.738], [9.162, 4.073, 11.422], [2.027, 4.667, 6.808], [3.053, 6.534, 10.438], [0.38, 1.596, 12.112], [5.06, 1.986, 9.982], [0.05, 9.358, 9.108], [5.379, 3.539, 9.727], [4.446, 2.659, 16.85], [7.68, 7.085, 13.407], [1.636, 7.846, 12.756], [6.69, 4.342, 7.019], [7.545, 0.778, 5.394], [4.416, 7.71, 6.124], [2.776, 3.269, 6.398], [0.816, 1.414, 13.655], [5.593, 3.934, 8.161], [2.401, 5.958, 5.84], [9.656, 5.201, 7.67], [9.346, 6.672, 7.059], [7.654, 2.367, 12.622], [8.824, 0.057, 6.123], [3.278, 3.473, 13.74], [0.571, 7.447, 11.469], [0.797, 8.232, 10.053], [1.202, 10.078, 6.216], [2.55, 5.073, 8.296], [4.798, 6.534, 8.44], [0.559, 5.813, 11.414], [4.09, 4.284, 10.261], [6.364, 1.635, 6.151], [6.618, 3.95, 10.693], [6.475, 1.238, 7.734], [7.914, 3.097, 11.15], [3.366, 1.736, 6.505], [7.773, 1.135, 8.717], [0.888, 9.844, 7.806], [3.785, 5.366, 11.397], [8.456, 7.984, 7.384], [6.737, 3.186, 5.906], [2.941, 4.584, 12.553], [7.27, 10.453, 9.731], [1.851, 8.677, 5.622], [5.916, 1.412, 17.094], [4.545, 2.23, 23.18], [1.317, 10.394, 13.806], [8.104, 9.74, 19.162], [8.697, 0.004, 15.722], [2.794, 1.082, 23.604], [9.904, 4.779, 20.042], [7.374, 8.728, 16.002], [2.792, 10.148, 22.076], [6.297, 10.146, 22.075], [7.632, 10.182, 13.953], [4.544, 3.483, 21.598], [5.082, 6.004, 12.075], [6.296, 8.773, 23.545], [9.795, 8.772, 23.556], [8.055, 8.735, 21.593], [5.489, 8.254, 13.555], [2.792, 6.334, 23.605], [5.094, 0.364, 15.227], [4.544, 0.758, 21.789], [9.792, 4.892, 22.081], [8.044, 6.011, 21.785], [6.295, 1.081, 23.603], [1.356, 1.909, 19.102], [7.097, 7.119, 17.259], [4.544, 7.481, 23.177], [1.348, 6.9, 19.754], [1.036, 8.735, 21.593], [8.047, 3.485, 21.596], [6.727, 6.109, 15.669], [5.574, 7.477, 18.569], [6.295, 9.915, 19.974], [1.043, 0.762, 21.788], [2.791, 4.894, 22.083], [4.543, 6.008, 21.79], [0.997, 3.759, 18.97], [6.254, 4.937, 19.954], [6.296, 3.523, 23.551], [2.551, 5.061, 19.88], [8.046, 0.762, 21.784], [10.39, 10.223, 17.186], [7.738, 0.27, 17.51], [1.043, 3.484, 21.601], [2.79, 8.774, 23.544], [6.294, 6.333, 23.603], [8.046, 2.228, 23.178], [6.294, 4.895, 22.08], [4.527, 5.796, 19.306], [4.545, 8.733, 21.593], [4.584, 2.574, 13.398], [2.776, 10.11, 19.903], [6.01, 1.145, 13.593], [1.961, 8.359, 15.999], [9.764, 10.428, 19.978], [6.912, 2.559, 18.455], [8.046, 7.481, 23.176], [8.036, 5.497, 18.053], [9.79, 3.521, 23.554], [0.197, 8.13, 16.815], [4.488, 9.179, 19.374], [1.041, 7.482, 23.177], [3.246, 7.436, 19.533], [9.791, 6.329, 23.605], [9.794, 10.143, 22.078], [9.794, 1.078, 23.606], [1.042, 6.009, 21.789], [0.96, 0.044, 18.97], [7.336, 1.827, 15.311], [0.944, 8.502, 18.713], [7.972, 3.935, 19.323], [2.794, 3.523, 23.556], [1.043, 2.228, 23.183], [8.505, 2.721, 14.24], [9.637, 5.293, 17.292], [4.788, 10.394, 17.85], [5.764, 0.133, 11.965], [9.45, 6.488, 15.978], [3.469, 4.343, 15.094], [4.324, 5.167, 17.514], [9.754, 3.623, 17.843], [0.358, 8.941, 13.582], [8.187, 5.929, 14.716], [8.66, 8.132, 18.242], [7.056, 8.56, 14.301], [6.288, 7.214, 12.256], [3.558, 8.058, 13.173], [3.475, 9.692, 15.711], [9.894, 1.584, 14.537], [8.77, 4.359, 14.445], [0.545, 6.152, 18.031], [9.876, 8.942, 15.032]]}, "structure_after_r2SCAN": {"cell_angstrom": [10.5, 10.5, 29.0], "elements": "O Si Si O O Si Si O O Si O O Si O O O O O Si O O O O O O O O O Si O O Si O O O Si Si O O O Si O O O Si O O Si O O Si Si Si O Si O O O O Si O O Si Si Si O Si Si O O O O Hf Hf O Hf Hf O O O Hf Hf O O O O O O O O O O Hf O O O Hf Hf Hf O O O O O O Hf O Hf O O O O O O O O O Hf Hf Hf O O O Hf O O O Hf O O Hf Hf Hf O O Hf O O Hf O O Hf O Hf Al Al O O O O O O Al Al O Al Al Hg Hg O O O O", "tags": "1000101111101001001100001010101011101111000010000101110001101010001001101211121122121222121222211212211122211212112222212111111212112122221111221111111111111111111", "positions_angstrom": [[0.047, 0.311, 9.933], [2.773, 7.508, 6.276], [5.548, 6.995, 7.08], [3.584, 1.217, 8.021], [2.514, 1.137, 10.412], [3.217, 6.475, 8.786], [10.513, 4.534, 10.572], [2.12, 4.038, 17.199], [6.35, 8.265, 10.833], [6.026, 9.806, 10.548], [8.28, 2.296, 9.72], [2.497, 7.604, 7.875], [3.585, 4.147, 16.56], [8.548, 8.969, 6.118], [0.393, 4.509, 6.854], [9.93, 8.305, 12.178], [6.854, 7.806, 7.592], [10.115, 5.268, 9.217], [3.898, 0.941, 9.561], [4.589, 9.983, 9.734], [9.142, 8.653, 8.688], [6.147, 5.694, 6.318], [2.276, 0.732, 5.888], [8.913, 0.657, 7.655], [0.802, 3.152, 10.123], [10.33, 0.14, 5.51], [1.968, 2.564, 13.956], [8.212, 4.478, 7.562], [0.938, 1.549, 10.559], [4.796, 1.503, 5.738], [9.194, 4.085, 11.391], [2.027, 4.667, 6.808], [3.054, 6.558, 10.428], [0.37, 1.678, 12.064], [5.059, 2.0, 9.985], [0.05, 9.358, 9.108], [5.385, 3.55, 9.722], [4.489, 2.824, 16.726], [7.708, 7.165, 13.272], [1.66, 7.907, 12.701], [6.69, 4.342, 7.019], [7.545, 0.778, 5.394], [4.416, 7.71, 6.124], [2.776, 3.269, 6.398], [0.818, 1.487, 13.601], [5.593, 3.934, 8.161], [2.401, 5.958, 5.84], [9.656, 5.201, 7.67], [9.346, 6.672, 7.059], [7.662, 2.394, 12.547], [8.824, 0.057, 6.123], [3.275, 3.529, 13.666], [0.595, 7.474, 11.433], [0.833, 8.228, 10.006], [1.202, 10.078, 6.216], [2.55, 5.073, 8.296], [4.798, 6.534, 8.44], [0.577, 5.839, 11.4], [4.1, 4.311, 10.235], [6.364, 1.635, 6.151], [6.644, 3.983, 10.649], [6.475, 1.238, 7.734], [7.939, 3.129, 11.097], [3.366, 1.736, 6.505], [7.773, 1.135, 8.717], [0.888, 9.844, 7.806], [3.781, 5.384, 11.37], [8.456, 7.984, 7.384], [6.737, 3.186, 5.906], [2.887, 4.605, 12.474], [7.272, 10.468, 9.738], [1.851, 8.677, 5.622], [5.936, 1.55, 16.981], [4.532, 2.472, 22.978], [1.328, 10.469, 13.713], [8.084, 9.804, 19.06], [8.688, 0.108, 15.64], [2.78, 1.324, 23.402], [9.926, 5.062, 19.843], [7.363, 8.847, 15.86], [2.778, 10.389, 21.875], [6.284, 10.388, 21.873], [7.646, 10.291, 13.818], [4.531, 3.725, 21.396], [5.077, 6.0, 12.066], [6.283, 9.015, 23.343], [9.781, 9.014, 23.354], [8.042, 8.977, 21.392], [5.513, 8.286, 13.481], [2.779, 6.576, 23.404], [5.113, 0.45, 15.119], [4.531, 1.0, 21.588], [9.779, 5.134, 21.879], [8.031, 6.253, 21.584], [6.282, 1.323, 23.401], [1.354, 2.07, 18.932], [7.076, 7.244, 17.092], [4.531, 7.722, 22.975], [1.317, 7.065, 19.549], [1.023, 8.976, 21.392], [8.033, 3.727, 21.395], [6.722, 6.219, 15.516], [5.576, 7.667, 18.416], [6.261, 10.136, 19.789], [1.03, 1.004, 21.586], [2.778, 5.136, 21.882], [4.53, 6.25, 21.589], [1.012, 3.919, 18.835], [6.257, 5.157, 19.76], [6.282, 3.764, 23.35], [2.547, 5.262, 19.699], [8.033, 1.003, 21.583], [10.392, 10.376, 16.994], [7.71, 0.365, 17.419], [1.03, 3.725, 21.399], [2.777, 9.016, 23.343], [6.281, 6.575, 23.402], [8.033, 2.47, 22.977], [6.281, 5.137, 21.878], [4.513, 6.002, 19.137], [4.532, 8.975, 21.392], [4.577, 2.642, 13.302], [2.754, 10.307, 19.716], [6.014, 1.209, 13.49], [1.941, 8.48, 15.781], [9.738, 10.601, 19.775], [6.93, 2.72, 18.325], [8.033, 7.722, 22.974], [8.045, 5.635, 17.856], [9.777, 3.762, 23.353], [0.196, 8.234, 16.648], [4.461, 9.364, 19.204], [1.028, 7.723, 22.976], [3.214, 7.628, 19.342], [9.778, 6.571, 23.404], [9.781, 10.384, 21.877], [9.781, 1.319, 23.404], [1.028, 6.251, 21.588], [0.937, 0.214, 18.771], [7.336, 1.917, 15.221], [0.956, 8.676, 18.518], [7.959, 4.121, 19.161], [2.781, 3.765, 23.354], [1.03, 2.47, 22.981], [8.504, 2.788, 14.147], [9.652, 5.424, 17.123], [4.73, 10.564, 17.678], [5.706, 0.132, 11.916], [9.453, 6.584, 15.791], [3.481, 4.463, 14.97], [4.353, 5.36, 17.348], [9.785, 3.773, 17.704], [0.377, 9.013, 13.497], [8.183, 6.01, 14.574], [8.675, 8.246, 18.062], [7.107, 8.663, 14.152], [6.273, 7.224, 12.195], [3.58, 8.137, 13.113], [3.473, 9.814, 15.59], [9.897, 1.675, 14.462], [8.729, 4.431, 14.311], [0.556, 6.331, 17.801], [9.838, 9.042, 14.894]]}, "run_times": ["melt and quench of 2 cells with the learned potential PET-MAD, 64 runs (163 atoms): 2,232 to 5,127 s each on 4 vCPUs (AMD EPYC, Intel Xeon).", "r²SCAN relaxation, 123 runs (163 atoms): 96 to 1,731 s each on 16 vCPUs (AMD EPYC, Intel Xeon).", "HSE06 single point, 3 runs (163 atoms): 412 to 767 s each on 16 vCPUs (AMD EPYC, Intel Xeon)."]}